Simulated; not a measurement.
{"formula": "Al2GeO4F2", "space_group": "Pnma", "property": "spin–orbit splittings at the band edges", "method": {"name": "r²SCAN with spin–orbit coupling", "program": "dft", "known_error": "In our tests on 11 semiconductors with no atom heavier than tellurium, r²SCAN's split-off energies were typically 5% under the measured ones (in Carrier and Wei, arXiv:cond-mat/0403409), while its gaps are usually too narrow, and its spin splittings have had only one test against measurement (Sakano et al., arXiv:1205.3005)."}, "notes": ["The bands, and so the gap, were made self-consistent with spin–orbit coupling, with no atom moved.", "The crystal has an inversion, which with time reversal keeps every level twofold, so no band's spins are split.", "The remaining notes are on the crystal's structure and ground state.", "The gap in r²SCAN is typically 20 to 30% too narrow, by our tests."], "values": {"r²SCAN_gap_without_the_coupling_eV": 5.23, "r²SCAN_gap_with_the_coupling_eV": 5.23, "valence_top_at": "Γ", "conduction_bottom_at": "Γ", "valence_spin_splitting_meV": 0, "valence_spin_splitting_coefficient_α_eV_Å": 0, "conduction_spin_splitting_meV": 0, "conduction_spin_splitting_coefficient_α_eV_Å": 0}, "structure": {"cell": {"a": 8.988, "b": 8.529, "c": 4.758}, "sites": [["Al", "8d", 0.131, 0.082, 0.093], ["Ge", "4c", 0.4399, 0.25, 0.9003], ["O", "4c", 0.0345, 0.25, 0.2786], ["O", "4c", 0.2462, 0.25, 0.9563], ["O", "8d", 0.0088, 0.5838, 0.2063], ["F", "8d", 0.249, 0.5534, 0.8959]], "relaxed_in": "r²SCAN", "starting_structure": "a measured one from the Crystallography Open Database"}, "ground_state": {"method": "r²SCAN", "program": "dft", "energy_above_hull_meV_per_atom": 0, "magnetic_order": "none"}, "notes_on_the_results": {"notes": ["Without the coupling, neither edge is a threefold level that lies clear of the other bands, so no split-off energy is given."]}, "run_times": {"this_property": ["r²SCAN+SOC single point with band energies (36 atoms, 24 k-points, with a search for the band edges over many further k-points): 20 s on 16 vCPUs (AMD EPYC)."]}}